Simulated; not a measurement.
{"formula": "Sr3Ti2O7", "space_group": "I4/mmm", "property": "barrier to an ion's migration", "of": {"ion": "Sr", "charge": 2, "mechanism": "interstitial", "path": "the easiest"}, "method": {"name": "HSE06 in a supercell, on paths from nudged elastic bands in the learned potential PET-MAD", "program": "The DFT code, with UPET 0.3.1 and ASE 3.30 for the paths", "known_error": "In our tests on 21 barriers of charged defects in insulators, nearly all of them vacancies, HSE06 missed the measured one by 0.16 eV on average and was too low in 17, where r²SCAN missed by 0.13 eV."}, "notes": ["The barrier is the least energy, above the lowest form of one isolated interstitial, at which the hops that were found join into an endless path. The energy to make the interstitial, its binding to other defects, and zero-point motion are left out.", "The potential's own values, the hops' lengths and the size corrections come from structures that the learned potential PET-MAD relaxed and DFT didn't. The potential was trained on r²SCAN, and has no notion of charge.", "Each energy has its own size correction, for the strain between the defect and its periodic copies, which the potential finds in a cell of 216 atoms.", "HSE06 samples the supercell's whole zone with one special k-point.", "Fixed settings of the search for hops, unless a run says otherwise: BFGS relaxes the defect's forms to 0.015 eV/Å or for 150 steps, whichever comes first. A band starts with 5 to 9 images between its ends, and has springs of 1 eV/Å² and the improved tangent. FIRE moves it to 0.3 eV/Å or for 25 steps, and then, with its top image climbing and looser limits for the others, to 0.04 eV/Å or for 80 steps. A band that passes a resting place is split there. A top image that hasn't settled is then moved on its own, by BFGS. A hop is given up if its ends relax to other places, if over 0.12 eV/Å is left on its top image, or if an atom jumps over 2.2 Å between images. In a larger cell BFGS relaxes each form and saddle to 0.01 eV/Å or for 110 steps, with a saddle kept from moving along its band. Any band still running 120 minutes into the search is stopped, and so is any relaxation at 180 minutes.", "Fixed settings of DFT's correction of a hop: it takes up to 10 quasi-Newton steps, which start from the potential's force constants and move no atom over 0.2 Å. They end once the next is predicted to change the energy by under 0.02 eV, or 0.06 after the last that is allowed, and that change is added. A saddle whose first forces reach 0.15 eV/Å (rms) is also tested by a step off it, if any step is left. HSE06 takes its own such steps after the semilocal functional's, from that one's geometry and force constants wherever it has settled the cell.", "The remaining notes are on the crystal's structure and ground state.", "The gap in r²SCAN is typically 20 to 30% too narrow, by our tests."], "caution": "Some of these results are doubtful; see the notes after them.", "structure": {"cell": {"a": 3.903, "c": 20.343}, "sites": [["Sr", "2a", 0, 0, 0], ["Sr", "4e", 0, 0, 0.1843], ["Ti", "4e", 0, 0, 0.4024], ["O", "2b", 0, 0, 0.5], ["O", "4e", 0, 0, 0.3065], ["O", "8g", 0, 0.5, 0.0961]], "relaxed_in": "r²SCAN", "starting_structure": "a measured one from the Crystallography Open Database"}, "values": {"barrier_eV": 1.19, "path_crosses_the_crystal": "in the ab plane", "hops_calculated_in_DFT": [{"between": "two like interstitial sites", "atoms_move_by_Å": [2.36, 2.36], "saddle_above_the_lowest_form_eV": 1.19}], "neighbours_of_the_ion_that_moves_farthest": {"at_the_limiting_saddle": "4 O at 2.29 to 2.39 Å, 3 more O at 3.05 Å and 2 Ti at 3.11 Å", "nearest_other_atom_there": "Sr at 2.74 Å", "nearest_O_there_had_they_not_moved": "2.06 to 2.41 Å", "nearest_O_when_it_is_on_its_lattice_site": "9 at 2.49 to 2.77 Å"}, "size_correction_in_the_barrier_eV": -0.06, "by_the_learned_potential_alone": {"barrier_eV": 1.21, "energies_along_the_limiting_hop_without_size_correction_eV": [0.0, 0.28, 0.87, 1.27, 0.91, 0.31, 0.0], "limiting_hop_bows_by_Å": 0.2}}, "ground_state": {"method": "r²SCAN", "program": "dft", "energy_above_hull_meV_per_atom": 0, "magnetic_order": "none"}, "notes_on_the_results": {"notes": ["The supercell has 108 atoms and repeats every 11.7 Å, with the crystal's lattice held. The interstitial is made by adding Sr²⁺, against a uniform background charge, so no polaron goes with it. The lattice is r²SCAN's, and HSE06's own could give another barrier. The potential has no notion of charge, so its own energies may be those of another charge.", "As the potential relaxes it, without DFT, the interstitial is at (0.00, 0.50, 0.25), with 6 O at 2.38 to 2.71 Å and 4 Sr at 2.82 Å.", "For comparison, r²SCAN by the DFT code puts the limiting saddle 1.20 eV above the same form of the interstitial, with the same correction for the cell's size, where HSE06 has 1.19.", "On the interstitial as r²SCAN had relaxed it, HSE06 found forces of 0.10 eV/Å (rms), and took 1 step, which moved atoms by up to 0.02 Å. On the saddle as r²SCAN had relaxed it, HSE06 found forces of 0.10 eV/Å (rms), and took 1 step, which moved atoms by up to 0.07 Å.", "In the supercell the potential has 1.27 eV for the saddle that limits its own easiest path, and on the same structures, with no atom moved, a second potential, PET-OMat, has 1.23 eV.", "The search follows a limited number of forms and hops, and can miss a lower path. Of 4 candidate hops, 1 was followed to a saddle."]}, "run_times": {"this_property": ["HSE06 single point, 5 runs: from 19 s (12 atoms, 49 k-points) to 5.1 min (109 atoms, 1 k-point, charged cell) on 16 vCPUs (AMD EPYC), summing to 19 min.", "r²SCAN single point, 5 runs: from 3 s (12 atoms, 49 k-points) to 73 s (109 atoms, 1 k-point, charged cell) on 4 vCPUs (AMD EPYC), summing to 4.6 min.", "The learned potential PET-MAD, relaxations and nudged elastic bands for an interstitial's hops (109 atoms, at least 1 path, minima and saddles relaxed again with 217 atoms): 2.6 min on 16 vCPUs (Intel Xeon).", "The learned potential PET-MAD, finite-difference Hessian to precondition DFT's steps, 2 runs (109 atoms): 1.9 to 2.0 min each on 4 vCPUs (Intel Xeon).", "Together these used 6.2 vCPU-hours."]}}